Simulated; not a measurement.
{"formula": "Zr4GaAl", "space_group": "P4/mcc", "property": "plasma frequency and Fermi velocity", "method": {"name": "r²SCAN", "program": "The DFT code and BoltzTraP2 26.3.1", "known_error": "In our tests on 28 metals, its plasma frequencies missed the measured ones by 13% in the median and were mostly too high, most of all in the magnets Fe and FeSn, at 1.7 and 2.6 times the measured."}, "notes": ["BoltzTraP2 interpolated the bands from 548 irreducible k-points. The sums over the Fermi surface are at 300 K, without spin–orbit coupling. The plasma frequency is Drude's, unscreened. All electrons are taken to have one mean free path λ, which isn't calculated. Correlations that make electrons heavier are left out."], "values": {"plasma_frequency_eV": 3.61, "rms_fermi_velocity_1e5_m_per_s": 3.52, "resistivity_times_mean_free_path_1e-16_ohm_m2": 14.3, "lowest_plasma_frequency_eV": 3.18, "highest_plasma_frequency_eV": 4.33, "resistivity_times_mean_free_path_along_best_axis_1e-16_ohm_m2": 10.5, "resistivity_times_mean_free_path_along_worst_axis_1e-16_ohm_m2": 17.5}, "structure": {"cell": {"a": 6.758, "c": 5.436}, "sites": [["Zr", "8m", 0.1504, 0.345, 0], ["Ga", "2a", 0, 0, 0.25], ["Al", "2c", 0.5, 0.5, 0.25]], "relaxed_in": "r²SCAN", "starting_structure": "a calculated one from the Alexandria database"}, "ground_state": {"method": "r²SCAN", "program": "dft", "energy_above_hull_meV_per_atom": 23, "magnetic_order": "none"}, "notes_on_the_results": {"notes": ["The plasma frequency is 3.18 eV in the ab plane and 4.33 along c, with a root mean square of 3.61. On their own k-mesh, these sums have 0.83 states per eV and atom at the Fermi level.", "The resistivity times λ is 17.5 × 10⁻¹⁶ Ω m² in the ab plane and 10.5 along c, with a harmonic mean of 14.3."]}, "run_times": {"this_property": ["r²SCAN single point with band energies (12 atoms, 160 k-points, bands at 42 k-points): 29 s on 4 vCPUs (AMD EPYC).", "r²SCAN single point with band energies, 6 runs (12 atoms, 160 k-points): from 9 s (bands at 90 k-points) to 21 s (bands at 548 k-points) on 16 vCPUs (AMD EPYC), summing to 1.7 min.", "BoltzTraP2, band interpolation and Boltzmann transport, 4 runs (12 atoms): from 4 s (13 bands, 216 irreducible k-points) to 8 s (14 bands, 548 irreducible k-points) on 4 vCPUs (AMD EPYC), summing to 22 s.", "Together these used 31 vCPU-minutes."]}}